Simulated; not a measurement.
{"formula": "BaAu6Ge3", "space_group": "R3", "property": "Bader charges", "method": {"name": "r²SCAN, with Bader's analysis of the density", "program": "our DFT code", "known_error": "In our tests on over 100 crystals, our DFT code's and VASP's mean charges of an element differed by 0.01 e in the median, and by about 0.3 e at most, in perchlorates, where our DFT code's match a calculation with all the electrons."}, "notes": ["Sites are numbered by element in the order of the structure's list, and are given only where an element's atoms differ by 0.05 e or more.", "A Bader charge is not an oxidation state: in a salt it's usually smaller, and in an alloy it also counts how the atoms share the space.", "Our own script averages the atoms' charges, and gives any maximum of the density on a bond between two like atoms of a non-metal or metalloid to those atoms.", "Electrons between the atoms, as in an electride, count as an atom's unless the density has a maximum there.", "The values leave out spin–orbit coupling."], "values": {"mean_charges_e": {"Ba": 1.39, "Au": -0.46, "Ge": 0.46}, "charges_of_unlike_sites_e": {"Ge1": 0.51, "Ge2": 0.54, "Ge3": 0.33}, "mean_basin_volumes_Å3": {"Ba": 24.8, "Au": 24.2, "Ge": 17.2}}, "structure": {"cell": {"a": 6.762, "c": 16.789}, "sites": [["Ba", "3a", 0, 0, 0], ["Au", "9b", 0.0099, 0.2586, 0.1764], ["Au", "9b", 0.1659, 0.3853, 0.3565], ["Ge", "3a", 0, 0, 0.298], ["Ge", "3a", 0, 0, 0.5446], ["Ge", "3a", 0, 0, 0.8103]], "relaxed_in": "r²SCAN", "starting_structure": "a calculated one from the Alexandria database"}, "ground_state": {"method": "r²SCAN", "program": "our DFT code", "energy_above_hull_meV_per_atom": 119, "magnetic_order": "none"}, "run_times": {"this_property": ["Our DFT code, r²SCAN single point with Bader charges (10 atoms, 432 k-points): 14 s on 16 vCPUs (AMD EPYC)."]}}